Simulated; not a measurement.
{"formula": "SnS2", "space_group": "I-42d", "property": "Bader charges", "method": {"name": "r²SCAN+rVV10, with Bader's analysis of the density", "program": "our DFT code", "known_error": "In our tests on over 100 crystals, our DFT code's and VASP's mean charges of an element differed by 0.01 e in the median, and by about 0.3 e at most, in perchlorates, where our DFT code's match a calculation with all the electrons."}, "notes": ["A Bader charge is not an oxidation state: in a salt it's usually smaller, and in an alloy it also counts how the atoms share the space.", "Our own script averages the atoms' charges, and gives any maximum of the density on a bond between two like atoms of a non-metal or metalloid to those atoms.", "The values leave out spin–orbit coupling.", "The remaining notes are on the crystal's structure and ground state.", "The gap in r²SCAN+rVV10 is typically 20 to 30% too narrow, by our tests."], "structure": {"cell": {"a": 5.611, "c": 10.301}, "sites": [["Sn", "4a", 0, 0, 0], ["S", "8d", 0.2629, 0.25, 0.125]], "relaxed_in": "r²SCAN+rVV10", "starting_structure": "a calculated one from the Open Quantum Materials Database"}, "values": {"mean_charges_e": {"Sn": 1.58, "S": -0.79}, "mean_basin_volumes_Å3": {"Sn": 18.4, "S": 31.3}}, "ground_state": {"method": "r²SCAN+rVV10", "program": "our DFT code", "energy_above_hull_meV_per_atom": 108, "magnetic_order": "none"}, "notes_on_the_results": {"notes": ["The remaining notes are on the crystal's structure and ground state.", "The crystal lies 108 meV per atom above another structure of this formula, a measured one (COD 7038079) in space group P-3m1."]}, "run_times": {"this_property": ["Our DFT code, r²SCAN+rVV10 single point with Bader charges (6 atoms, 245 k-points): 25 s on 4 vCPUs (Intel Xeon)."]}}